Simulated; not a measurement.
{"formula": "Sr2BiInO6", "space_group": "P2_1/c", "property": "relaxed structure and formation energy", "method": {"name": "r²SCAN", "program": "dft", "known_error": "On oxides and halides in our tests, it missed measured formation enthalpies by 0.07 eV per atom and volumes by 1% on average. Its competing phases and elements may have used one too. Put on one zero, their energies agreed within 0.13 meV per atom in nine of ten, but about one magnetic run in fifty ended in another state."}, "notes": ["A learned potential took the relaxation's first steps, and DFT finished it. No distortion of lower symmetry was looked for, except any that an order of spins or orbitals brings, so the crystal may be unstable against one.", "The values with spin–orbit coupling rest on a further run, with no atom moved. All the others leave it out. In our tests on four compounds of Pb, formation energies lay 0.12 eV per atom below measured enthalpies on average without the coupling, and 0.03 below with it.", "The hull is built from a list of measured and predicted phases of these elements, in the same method. Most of those were relaxed by a learned potential and then loosely by DFT, which in a few left the potential's cell as it was.", "Without spin–orbit coupling, which lowers free atoms of Tl, Pb, Bi and Po, the cohesive energy is too high.", "A label such as O1 counts that element's sites, in the structure's order.", "The gap of an oxide of Zn, Cd, In or tetravalent Sn in r²SCAN is often half the real one."], "caution": "Some of these results are doubtful; see the notes after them.", "structure": {"cell": {"a": 5.822, "b": 5.909, "c": 10.103, "beta": 125.15}, "sites": [["Sr", "4e", 0.2604, 0.0422, 0.7506], ["Bi", "2a", 0, 0, 0], ["In", "2d", 0.5, 0, 0.5], ["O", "4e", 0.1608, 0.0275, 0.2467], ["O", "4e", 0.249, 0.7119, 0.0464], ["O", "4e", 0.334, 0.2047, 0.0443]], "relaxed_in": "r²SCAN", "before_relaxation": {"source": "a calculated one from the Alexandria database", "space_group": "P2_1/c", "cell": {"a": 5.893, "b": 6.007, "c": 10.239, "beta": 125.06}, "sites": [["Sr", "4e", 0.2627, 0.0458, 0.7509], ["Bi", "2a", 0, 0, 0], ["In", "2d", 0.5, 0, 0.5], ["O", "4e", 0.1554, 0.0334, 0.2476], ["O", "4e", 0.2515, 0.7098, 0.0503], ["O", "4e", 0.3404, 0.2038, 0.0474]]}}, "values": {"formation_energy_eV_per_atom": -2.155, "energy_above_hull_meV_per_atom": 0, "cohesive_energy_eV_per_atom": 4.69, "band_gap_eV": 1.51, "gap_is_direct": false, "least_direct_gap_eV": 1.58, "density_g_per_cm3": 6.95, "volume_Å3_per_atom": 14.21, "magnetic_order": "none", "formation_energy_with_spin_orbit_eV_per_atom": -2.107, "band_gap_with_spin_orbit_eV": 1.53, "least_direct_gap_with_spin_orbit_eV": 1.59, "dimensions_of_bonding": 3, "is_polar": false, "nearest_neighbours_Å": {"Bi–O": 2.1, "In–O": 2.16, "Sr–O": 2.5}, "neighbours": {"Sr": "8 O at 2.50 to 2.93 Å [2 more O at 3.38 to 3.41 Å]", "Bi": "6 O (2 at 2.10 and 4 at 2.11 Å) [BiO₆ octahedron]", "In": "6 O (4 at 2.16 and 2 at 2.17 Å) [InO₆ octahedron]", "O1": "1 Bi at 2.10 Å, 1 In at 2.16 Å (Bi–O–In 151°) and 2 Sr at 2.50 and 2.60 Å", "O2": "1 Bi at 2.11 Å, 1 In at 2.17 Å (Bi–O–In 152°) and 3 Sr (1 at 2.52, 1 at 2.78 and 1 at 2.93 Å)", "O3": "1 Bi at 2.11 Å, 1 In at 2.16 Å (Bi–O–In 152°) and 3 Sr (1 at 2.52, 1 at 2.79 and 1 at 2.91 Å)"}, "shortest_distances_of_other_pairs_Å": {"Sr–In": 3.4, "Sr–Bi": 3.41}, "lowest_mixture_of_other_formulas": [{"formula": "Sr4Bi2O9", "space_group": "P2_1/c", "share_of_atoms": 0.375, "formation_energy_eV_per_atom": -2.206, "structure_is_by_analogy": true}, {"formula": "SrIn2O4", "space_group": "Pnma", "share_of_atoms": 0.35, "formation_energy_eV_per_atom": -2.242, "structure_is_from": "the Materials Project"}, {"formula": "Sr2Bi2O7", "space_group": "Imma", "share_of_atoms": 0.275, "formation_energy_eV_per_atom": -1.875, "structure_is_by_analogy": true}], "energy_above_that_mixture_meV_per_atom": -27}, "notes_on_the_results": {"notes": ["Through its 8 O, Sr shares faces with 1 Bi and 1 In, edges with 4 Sr, 2 Bi and 2 In, and corners with 6 Sr, 1 Bi and 1 In. Through its 6 O, Bi shares faces with 2 Sr, edges with 4 Sr, and corners with 2 Sr and 6 In. Through its 6 O, In shares faces with 2 Sr, edges with 4 Sr, and corners with 2 Sr and 6 Bi.", "The formation energy is relative to fcc Sr (ferromagnetic in r²SCAN, unlike the real metal; the moments lower that metal by about 8 meV per Sr atom), rhombohedral Bi, tetragonal In and O₂ molecules.", "Learned potentials relaxed some other structures of this formula and put them higher, and DFT didn't calculate them, so one may still be lower. The nearest are in space groups Pn-3 and Fm-3m, and are estimated to lie about 35 and 90 meV per atom higher.", "The relaxed crystal is itself among the listed phases, one from Alexandria.", "No moments survive from a start with parallel spins.", "The band gap is indirect, from the zone-boundary point k = (0.5, 0.5, −0.5) to Γ. The least direct gap lies at Γ. Here k is in the reciprocal axes of the conventional cell."]}, "run_times": {"relaxation_and_ground_state": ["The learned potential PET-MAD, first guess at the structure, which DFT may not use (20 atoms): 12 s on 4 vCPUs (AMD EPYC).", "r²SCAN single point, 2 runs (20 atoms): 13 s (24 k-points) and 18 s (36 k-points, spin-polarised) on 4 vCPUs (AMD EPYC).", "r²SCAN single point (20 atoms, 150 k-points): 14 s on 16 vCPUs (AMD EPYC).", "r²SCAN relaxation (20 atoms, 36 k-points, 4 steps): 8 s on 16 vCPUs (AMD EPYC).", "r²SCAN single point with band energies (20 atoms, 36 k-points, bands at 97 k-points): 10 s on 16 vCPUs (AMD EPYC).", "r²SCAN single point with band energies, 2 runs (20 atoms, 36 k-points): 13 s (bands at 10 k-points) and 17 s (bands at 20 k-points) on 4 vCPUs (AMD EPYC).", "r²SCAN+SOC single point with band energies (20 atoms, 24 k-points, bands at 13 k-points): 19 s on 16 vCPUs (AMD EPYC).", "Together these used 18 vCPU-minutes."]}}